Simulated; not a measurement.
{"series": "Zn adatoms on faces of Rh", "what_changes": "the face", "about": "These values are gathered from the members' own records, and the series may have further members that aren't given here. A pair of members is compared in the methods that have both. The methods disagree on it if two put it in opposite orders, each by more than any stated margin, and it's otherwise too close to tell if one is within that margin. Signs are counted likewise. A percentage is null where the mean size is within the margin. Agreement between methods doesn't show that they're right.", "quantities": [{"quantity": "barrier for hopping, in the easiest direction, in eV", "methods_and_checks": ["Plane-wave PAW in the DFT code. Sites and paths were searched on a learned potential that was corrected to each member's first method, and were converged in every semilocal one, while any hybrid's values are single points. A barrier for hopping is the highest saddle on the lowest route that was found from the adatom's lowest site to a copy of it, less that site's energy. On flat faces, mostly of metals, r²SCAN+rVV10's barriers have a median error of 26% against 87 measurements, which misses our mark of 20%."], "members": [{"member": "Rh(100)", "note": "Its own record lists a doubt.", "r²SCAN+rVV10": 0.661, "PBEsol": 0.65, "RPBE": 0.504}, {"member": "Rh(110)", "note": "Its own record lists a doubt.", "PBEsol": 0.361, "r²SCAN+rVV10": 0.317, "RPBE": 0.286}, {"member": "Rh(111)", "note": "Its own record lists a doubt.", "PBEsol": 0.112, "r²SCAN+rVV10": 0.107, "RPBE": 0.084}], "agreement": {"margin": 0.02, "all methods": {"on_each_member's_sign": {"agree": 3, "disagree": 0}, "on_each_pair's_order": {"agree": 3, "disagree": 0}}, "PBEsol against r²SCAN+rVV10": {"on_each_member's_sign": {"agree": 3, "disagree": 0}, "on_each_pair's_order": {"agree": 3, "disagree": 0}, "mean_difference": 0.0127, "mean_absolute_difference_as_percent_of_the_mean_size": 5.5, "mean_absolute_difference_in_changes_between_members_as_percent_of_their_mean_size": 9.9}, "RPBE against r²SCAN+rVV10": {"on_each_member's_sign": {"agree": 3, "disagree": 0}, "on_each_pair's_order": {"agree": 3, "disagree": 0}, "mean_difference": -0.0703, "mean_absolute_difference_as_percent_of_the_mean_size": 19.4, "mean_absolute_difference_in_changes_between_members_as_percent_of_their_mean_size": 24.2}}}, {"quantity": "adsorption energy, in eV", "methods_and_checks": ["Plane-wave PAW in the DFT code. Sites and paths were searched on a learned potential that was corrected to each member's first method, and were converged in every semilocal one, while any hybrid's values are single points. An adsorption energy is from the clean slab and the free atom, and is negative where the atom binds. Against 26 measured adsorption energies of metal atoms, nearly all on metals, r²SCAN+rVV10's median error is 26% (0.53 eV; always guessing the measured median gives 15%), and it binds too strongly in 21. That misses our mark of 10%."], "members": [{"member": "Rh(100)", "note": "Its own record lists a doubt.", "r²SCAN+rVV10": -2.72, "PBEsol": -2.574, "RPBE": -1.71}, {"member": "Rh(110)", "note": "Its own record lists a doubt.", "PBEsol": -2.668, "r²SCAN+rVV10": -2.669, "RPBE": -1.757}, {"member": "Rh(111)", "note": "Its own record lists a doubt.", "PBEsol": -2.002, "r²SCAN+rVV10": -2.099, "RPBE": -1.234}], "agreement": {"margin": 0.02, "all methods": {"on_each_member's_sign": {"agree": 3, "disagree": 0}, "on_each_pair's_order": {"agree": 2, "disagree": 1}}, "PBEsol against r²SCAN+rVV10": {"on_each_member's_sign": {"agree": 3, "disagree": 0}, "on_each_pair's_order": {"agree": 2, "disagree": 1}, "mean_difference": 0.0813, "mean_absolute_difference_as_percent_of_the_mean_size": 3.3, "mean_absolute_difference_in_changes_between_members_as_percent_of_their_mean_size": 23.3}, "RPBE against r²SCAN+rVV10": {"on_each_member's_sign": {"agree": 3, "disagree": 0}, "on_each_pair's_order": {"agree": 2, "disagree": 1}, "mean_difference": 0.929, "mean_absolute_difference_as_percent_of_the_mean_size": 37.2, "mean_absolute_difference_in_changes_between_members_as_percent_of_their_mean_size": 23.3}}}]}